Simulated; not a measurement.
{"formula": "Cs2HfSe3", "space_group": "Cmcm", "property": "refractive index and optical absorption", "method": {"name": "r²SCAN+rVV10 by independent particles, moved to HSE06's gap, without excitons, local fields, phonons or spin–orbit coupling", "program": "dft", "known_error": "In our tests on 54 crystals with direct gaps over 1.2 eV, it missed the refractive index measured below the gap by 3% on average, while Abbe numbers were about a quarter too high, and absorption near the edge was often only half the measured."}, "notes": ["The onsets share the error of HSE06's gap. In our tests on 150 semiconductors to which it gave 1 to 4 eV, HSE06 missed the measured gap by 0.3 eV on average, and was up to about 1 eV too narrow in ionic ones.", "Coordinates of k are in the reciprocal axes of the conventional cell.", "The remaining notes are on the crystal's structure and ground state.", "The gap in r²SCAN+rVV10 is typically 20 to 30% too narrow, by our tests."], "values": {"refractive_index_at_long_wavelengths": 2.19, "electronic_permittivity": 4.78, "refractive_index_at_589_nm": 2.4, "refractive_index_at_589_nm_by_polarisation": {"along a": 2.23, "along b": 2.26, "along c": 2.68}, "birefringence_at_long_wavelengths": 0.178, "birefringence_at_589_nm": 0.449, "abbe_number": null, "onset_of_direct_absorption_at_1_per_μm_eV": 2.38, "onset_above_band_gap_eV": 0.0, "onset_of_direct_absorption_at_10_per_μm_eV": 2.5, "direct_absorption_at_589_nm_per_μm": 0, "efficiency_of_an_ideal_solar_cell_0.5_μm_thick_by_direct_absorption_percent": 14.7}, "structure": {"cell": {"a": 12.976, "b": 9.509, "c": 7.082}, "sites": [["Cs", "8g", 0.1535, 0.1633, 0.25], ["Hf", "4c", 0, 0.5805, 0.25], ["Se", "4c", 0, 0.8399, 0.25], ["Se", "8e", 0.3623, 0, 0]], "relaxed_in": "r²SCAN+rVV10", "starting_structure": "a calculated one, made by putting other elements into a structure from the Materials Project or the Crystallography Open Database and relaxing it with the learned potential PET-OMat"}, "ground_state": {"method": "r²SCAN+rVV10", "program": "dft", "energy_above_hull_meV_per_atom": 0, "magnetic_order": "none"}, "notes_on_the_results": {"notes": ["Every transition is moved up by 0.48 eV, which makes the least direct gap 2.37 eV, as in HSE06. That is also its band gap.", "The transition across r²SCAN+rVV10's least direct gap, at the zone-boundary point k = (1, 0, 0), is allowed: its Kane energy 2|p|²/m is 1.53 eV, as a mean over polarisations (0.00 along a, 0.00 along b and 4.6 along c).", "Some polarisation reaches 1 per μm at 2.37 eV, and at 3.61 eV all of them do, a spread of 1.23 eV. By axis, it is first reached at 2.93 eV along a, 3.61 eV along b and 2.37 eV along c.", "Up to 9 eV, the mean ε₂, smoothed by 0.1 eV, has peaks of 2.2 at 2.6 eV, 6.4 at 4.6 eV and 5.5 at 6.4 eV.", "The mean index rises by 0.2478 from 656 to 486 nm, for an Abbe number of 5.7, which doesn't count, since the crystal absorbs at or near those wavelengths.", "Sunlight (AM1.5G) offers 7.8 mA/cm² above the band gap of 2.37 eV, of which a film 500 nm thick on a mirror, with no reflection at its front, absorbs 7.7. With only the radiative loss of a perfect absorber with that gap, a film's efficiency would be 14.7%."]}, "run_times": {"this_property": ["HSE06 single point with band energies (12 atoms, 36 k-points, bands at 2 k-points): 33 s on 16 vCPUs (AMD EPYC).", "r²SCAN+rVV10 single point with independent-particle optics (12 atoms, 36 k-points, 177 bands, k·p interpolation between the k-points): 3.1 min on 4 vCPUs (Intel Xeon).", "r²SCAN+rVV10 single point with independent-particle optics (12 atoms, 36 k-points, 1 k-point for the optics, 36 empty bands): 88 s on 4 vCPUs (Intel Xeon).", "Together these used 27 vCPU-minutes."]}}